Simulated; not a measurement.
{"formula": "ScTi3Fe8", "space_group": "R3m", "property": "magnetocrystalline anisotropy and orbital moments", "method": {"name": "r²SCAN with spin–orbit coupling, in the projected form, by second variation, summed by tetrahedra, without the spins' canting", "program": "dft", "known_error": "On 20 ferromagnetic metals in our tests, given their measured structures and orders, it had the measured easy direction for 16 and the anisotropy constant within a factor of two for 10, but another order can reverse its sign. r²SCAN has no unique form for spins that can tilt. On 60 random magnets with small cells, in the DFT code but with smearing, older PAW data and coarser k-meshes, the spin–orbit part in its multicollinear form, which we trust less, differed from the projected form's by a median of 21%, and had the other sign for 6."}, "notes": ["The anisotropy is for 0 K, and includes the dipolar energy. We haven't tested the orbital moments against measurements.", "The remaining notes are on the crystal's structure and ground state.", "r²SCAN puts the magnetic metals Cr, Fe and Co too low in energy beside many of their compounds, so one that has been made can seem unstable, most of all where that element is among its competing phases.", "r²SCAN can give a metal moments that are too large, or that the real one lacks, and can choose the wrong order."], "caution": "Some of these results are doubtful; see the notes after them.", "structure": {"cell": {"a": 4.871, "c": 23.869}, "sites": [["Sc", "3a", 0, 0, 0], ["Ti", "3a", 0, 0, 0.1256], ["Ti", "3a", 0, 0, 0.4998], ["Ti", "3a", 0, 0, 0.6241], ["Fe", "3a", 0, 0, 0.3124], ["Fe", "3a", 0, 0, 0.8125], ["Fe", "9b", 0.1662, 0.8338, 0.3968], ["Fe", "9b", 0.1671, 0.8329, 0.8948]], "relaxed_in": "r²SCAN", "starting_structure": "a guess, made by putting other elements into another crystal's structure, and relaxing or resizing it with learned potentials"}, "values": {"anisotropy_constant_MJ_per_m3": -0.0079, "anisotropy_energy_meV_per_magnetic_atom": -0.0009, "easy_plane_at_right_angles_to": "c", "direction_is_clear_of_the_k_point_error": false, "spin_magnetisation_T": 0.97, "orbital_moments_μB": {"spins along c": {"Sc": -0.002, "Ti1": -0.02, "Ti2": -0.018, "Ti3": -0.019, "Fe1": 0.036, "Fe2": 0.035, "Fe3": 0.042, "Fe4": 0.042}, "spins along a": {"Sc": -0.002, "Ti1": -0.019, "Ti2": -0.019, "Ti3": -0.021, "Fe1": 0.043, "Fe2": 0.042, "Fe3": 0.039, "Fe4": 0.04}}}, "ground_state": {"method": "r²SCAN", "program": "dft", "energy_above_hull_meV_per_atom": 1, "magnetic_order": "ferrimagnetic"}, "notes_on_the_results": {"notes": ["In the calculated order, spins are parallel out to 2.45 Å, and opposed in all of the Fe4–Ti3 pairs at 2.86 Å and in all of the Fe1–Ti3 pairs at 2.86 Å. That leaves out the Ti atoms with smaller moments. An element's sites are numbered as they come in the structure. The real crystal's pattern can be another.", "Spin–orbit coupling is added to the collinear state by second variation. In r²SCAN the spin moments within atomic spheres are Sc −0.54, Ti1 −1.18, Ti2 −1.13, Ti3 −1.29, Fe1 2.53, Fe2 2.54, Fe3 2.52, Fe4 2.54 μB. The magnetic atoms are taken to be those of Ti3, Fe1, Fe2, Fe3 and Fe4.", "The spins come out lying in the plane at right angles to c. Along c they cost 0.0009 meV per magnetic atom more, so K = −0.0079 MJ/m³, to within about 0.0182 from the k-points and how they are summed. K is too near its error, so which direction is easier isn't settled.", "In meV per magnetic atom, the energy along a less that along c is made of +0.0001 from spin–orbit coupling in second variation with smearing, −0.0011 from removing the smearing and +0.0001 from the dipolar fields between the atoms (without a sample's shape). Half the change in each element's spin–orbit energy is Sc −0.0001, Ti +0.0002, Fe +0.0000. That splits what two elements cause together equally between them, and would add up to the first part if second order were exact. The shares leave out what removing the smearing adds, so they are at best a rough guide to which element causes the anisotropy.", "Orbital moments are means over a site's atoms, projected on orthogonalised (Löwdin) atomic orbitals, in second variation, and positive where parallel to the atom's spin.", "The anisotropy field 2|K|/M would be 0.0204 T, but no field, magnetic hardness or energy product is given as a value, since K's sign isn't settled.", "The elements' parts nearly cancel, so second variation may be far off a self-consistent result.", "The dipolar part is summed over the spin density of the run without spin–orbit coupling. It leaves out each atom's field on itself, taking an atom to be all the points that lie nearest to it.", "In its projected form, r²SCAN sees the spin density only along the direction that is being tested, so a tilt of the spins away from that direction has no exchange field. Symmetry lets the spins cant when they lie along some of these directions. The projected form leaves out the energy of that canting, which can exceed the whole anisotropy, and reverse its sign.", "The finest k-mesh has 2,048 points. The directions' energies are summed on it by tetrahedra, which have no smearing but converge more slowly with the k-mesh. The density, the spin and orbital moments and the elements' shares have a Gaussian smearing of 0.1 eV. The PAW data and the cutoff, of 561 eV, are the defaults of the DFT code."]}, "run_times": {"this_property": ["r²SCAN single point (12 atoms, 256 k-points, spin-polarised): 48 s on 4 vCPUs (Intel Xeon).", "NumPy and SciPy, dipolar sum over the spin density: 8 s on 4 vCPUs (Intel Xeon).", "r²SCAN single point with force-theorem magnetic anisotropy, continued from the converged state (12 atoms, 256 k-points, 2,048-point k-mesh for the non-self-consistent bands, spin-polarised): 8.0 min on 4 vCPUs (Intel Xeon).", "Together these used 36 vCPU-minutes."]}}